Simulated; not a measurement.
{"formula": "AlGeO3", "space_group": "P-31m", "property": "point defect", "of": {"defect": "interstitial H"}, "method": {"name": "DD-RSH-CAM supercell at one k-point, with the atoms held where r²SCAN left them after a search in PBEsol, and corrected for its size", "program": "VASP 6.6.1, with our DFT code for the band gap and the permittivities, and pydefect 0.10.1 for the correction", "known_error": "This sort of defect wasn't checked systematically, but donors' levels deeper than 0.1 eV were 0.4 eV from measured ones on average, and anion vacancies' 0.2 eV."}, "notes": ["Charges from +1 to −1 were calculated, in a supercell of 80 atoms whose images lie 9.6 Å apart. There, at one mean-value k-point, away from Γ, VASP relaxed twelve defect structures with PBEsol, and then, with r²SCAN, the best at each charge that the defect held. A relaxation stops, often at its first step in the second functional, once it is predicted to gain under 4 meV more in the first or 8 meV in the second, and that gain is counted. One that runs out of steps may have up to 50 meV left. The size correction (after Kumagai and Oba) uses a static permittivity of 6.8 to 9.9 by axis.", "VASP then ran DD-RSH-CAM on four of the defect's structures and on the perfect cell, with the atoms held. Those are the states that were stable in r²SCAN or might become so, and the hybrid hasn't tested any other charge. The valence-band top is the perfect cell's highest level, moved by r²SCAN's step from its k-point to the true top, and the gap of 6.9 eV is DD-RSH-CAM's by our DFT code. DD-RSH-CAM's share of exact exchange falls from 100% at short range to 30% at long range, which is the inverse of the crystal's electronic permittivity, and is half way between at 0.3 Å.", "Only its likeliest places were calculated, so a lower one may have been missed. Only the nearest neighbours are listed, so longer bonds may be left out.", "In our tests on nine oxides of Zn, Cd or main-group metals, DD-RSH-CAM's gap was always wider than the measured one, by 0.7 eV on average. So this gap may be too wide, and levels may lie nearer one edge or both than is given.", "The remaining notes are on the crystal's structure and ground state.", "The gap in r²SCAN is typically 20 to 30% too narrow, by our tests."], "caution": "Some of these results are doubtful; see the notes after them.", "values": {"host_band_gap_eV": 6.86, "stable_charges": [1, -1], "transition_levels": [{"charges": "+1/-1", "above_valence_band_eV": 4.91, "below_conduction_band_eV": 1.95}]}, "structure": {"cell": {"a": 4.822, "c": 5.785}, "sites": [["Al", "2c", "1/3", "2/3", 0], ["Ge", "2e", 0, 0, 0.2916], ["O", "6k", 0.3446, 0, 0.1798]], "relaxed_in": "r²SCAN", "starting_structure": "a calculated one from the Open Quantum Materials Database"}, "ground_state": {"method": "r²SCAN", "program": "our DFT code", "energy_above_hull_meV_per_atom": 19, "magnetic_order": "none"}, "notes_on_the_results": {"notes": ["As the Fermi level rises through the gap, the defect's charge goes from +1 to −1. (+1/−1) lies 4.91 eV above the valence-band top and 1.95 eV below the conduction-band bottom. It takes more than one electron at once (negative U), and there the charge 0 lies 0.31 eV higher.", "Counting from the valence-band top, the study from r²SCAN's energies, in HSE06's gap of 5.0 eV, has (+1/0) at 3.42 eV; (0/−1) unsettled at 3.77 eV. That puts (+1/0) 1.62 eV below HSE06's conduction-band bottom. That study's energy at a charge of 0 isn't plain r²SCAN's, whose self-interaction tends to spread a carrier. The trapped electron's energy is taken from its orbital, as calculated in the same structure without that carrier. Not all of that study's levels are settled.", "At a charge of +1, it has 1 O at 0.98 Å. At a charge of −1, it has 1 Ge at 1.57 Å.", "At a charge of 0, DD-RSH-CAM leaves a force of 1.1 eV/Å, net of any in the perfect cell, on an atom of a localised state that misses being stable by 0.31 eV, so that state might gain up to some tenths of an eV by relaxing. With self-interaction taken out, the study in r²SCAN traps an electron 1.62 eV from the conduction-band bottom, at a charge of 0. Methods can differ by half an eV or more on such a carrier, even on one structure."]}, "run_times": {"this_property": ["Our DFT code, r²SCAN DFPT permittivity and Born charges with their ground state (10 atoms, 81 k-points, further k-points of its own for the field's response): 15 s on 4 vCPUs (Intel Xeon 6975P-C).", "Our DFT code, RPA@r²SCAN dielectric matrix at one q-point with its ground state (10 atoms, 3 k-points, 1,045 empty bands, 150 eV screening cutoff): 12 s on 16 vCPUs (AMD EPYC).", "Our DFT code, DD-RSH-CAM single point (10 atoms, 4×4×4 k-mesh): 7 s on 16 vCPUs (AMD EPYC).", "Our DFT code, DD-RSH-CAM's screened stand-in single point with band energies (10 atoms, 4×4×4 k-mesh, bands at 1 k-point): 15 s on 16 vCPUs (AMD EPYC).", "Our DFT code, r²SCAN single point (10 atoms, 81 k-points): 8 s on 4 vCPUs (AMD EPYC 7R43).", "Our DFT code, HSE06 single point with band energies (10 atoms, 4×4×4 k-mesh, bands at 1 k-point): 8 s on 16 vCPUs (AMD EPYC).", "Our DFT code, r²SCAN single point with band energies (10 atoms, 180 k-points, bands at 4 k-points): 6 s on 4 vCPUs (Intel Xeon 6975P-C).", "Our DFT code, r²SCAN DFPT Γ-point phonons, permittivity and Born charges with their ground state (10 atoms, 81 k-points, further k-points of its own for the field's response): 22 s on 4 vCPUs (AMD EPYC 9R45).", "pydefect, finite-size charge corrections, 25 runs: 2 to 4 s each on 4 vCPUs (AMD EPYC), summing to 66 s.", "Its runs, timed or not, include those on the perfect crystal, and the semilocal search for the defect's structures."]}}